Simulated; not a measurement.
{"formula": "Au0.762Pt0.238Al2", "space_group": "Fm-3m", "property": "random alloy", "of": {"alloy": "Au1-xPtxAl2", "x": 0.238}, "method": {"name": "r²SCAN on a special quasirandom cell of 63 atoms, at 0 K and without the entropy of mixing", "program": "The DFT code, and icet 4.0 for the arrangement", "known_error": "We have no test on such alloys, and in our tests on eight alloys of two metals, the mixing energy missed the measured or fitted one by 17 meV per atom on average, and by 48 in Cu–Au."}, "notes": ["Neither end member was found to have moments, and the cell was calculated without spin.", "The distances are means over each shared site's 8 nearest atoms.", "The formation energy is relative to fcc Au, fcc Pt and fcc Al."], "values": {"mixing_energy_meV_per_atom": -7.0, "interaction_parameter_eV_per_shared_site": -0.115, "formation_energy_eV_per_atom": -0.605, "density_g_per_cm3": 7.75, "volume_Å3_per_atom": 17.89, "volume_above_vegards_law_percent": 0.2, "mean_nearest_neighbour_distances_Å": {"Au–Al": 2.61, "Pt–Al": 2.55}}, "structure": {"cell": {"a": 5.988}, "sites": [[{"Au": 0.762, "Pt": 0.238}, "4a", 0, 0, 0], ["Al", "8c", 0.25, 0.25, 0.25]], "relaxed_in": "r²SCAN", "starting_structure": "one between the relaxed AuAl2 and PtAl2, both begun in the structure of AuAl2, which is a measured one from the Crystallography Open Database"}, "ground_state": {"method": "r²SCAN", "program": "dft", "energy_above_hull_meV_per_atom": 3}, "notes_on_the_results": {"notes": ["Among measured and predicted phases the hull is of PtAu2Al6 (C2/m) and AuAl2 (Fm-3m), and lies 10 meV per atom below the end members in this structure, from which the mixing energy is taken.", "The mixing energy takes the end members on the cell's own k-points, and would be −6.4 meV per atom with them on their usual meshes. In our tests on small cells of metals, the k-points left errors of up to 4 meV per atom in the mixing energy.", "The structure is the supercell's average, in AuAl2's symmetry, and the atoms lie up to 0.08 Å from its sites. A learned potential took the relaxation's first steps, and DFT finished it."]}, "run_times": {"this_property": ["r²SCAN single point, 4 runs (3 atoms): from 3 s (8×8×8 k-mesh, light settings) to 5 s (6×6×6 k-mesh, spin-polarised) on 4 vCPUs (AMD EPYC), summing to 15 s.", "r²SCAN relaxation, 2 runs (3 atoms): 6 s (9×9×9 k-mesh, 5 steps) and 7 s (16×16×16 k-mesh, 4 steps) on 4 vCPUs (AMD EPYC).", "r²SCAN single point with band energies (3 atoms, 9×9×9 k-mesh, bands at 145 k-points): 4 s on 4 vCPUs (AMD EPYC).", "r²SCAN single point with density of states (3 atoms, 14×14×14 k-mesh): 5 s on 4 vCPUs (AMD EPYC).", "r²SCAN+SOC single point with density of states (3 atoms, 14×14×14 k-mesh): 4 s on 16 vCPUs (AMD EPYC).", "The learned potential PET-MAD, first guess at the structure, which DFT may not use (3 atoms): 12 s on 4 vCPUs (AMD EPYC).", "r²SCAN single point, 6 runs (3 atoms): from 2 s (9×9×9 k-mesh, spin-polarised, light settings) to 39 s (2,100 k-points) on 4 vCPUs (Intel Xeon), summing to 89 s.", "r²SCAN single point (63 atoms, 100 k-points): 3.6 min on 16 vCPUs (Intel Xeon).", "r²SCAN relaxation (3 atoms, 9×9×9 k-mesh, 5 steps): 8 s on 4 vCPUs (Intel Xeon).", "r²SCAN relaxation (3 atoms, 16×16×16 k-mesh, 4 steps): 3 s on one H100 GPU.", "r²SCAN relaxation (63 atoms, 48 k-points, 4 steps): 82 s on 16 vCPUs (AMD EPYC).", "r²SCAN single point with band energies (3 atoms, 1,024 k-points, bands at 145 k-points): 3 s on 4 vCPUs (AMD EPYC 9R45).", "The learned potential PET-MAD, relaxations of the shaken end members, with the choice of their supercell (63 atoms): 29 s on 4 vCPUs (AMD EPYC).", "icet and the learned potential PET-MAD, search for a special quasirandom structure, and its relaxation to start DFT from (63 atoms): 25 s on 4 vCPUs (AMD EPYC).", "Together these used 94 vCPU-minutes and 3 s of an H100.", "Of these, the runs added for a random alloy's supercell (methods run: r²SCAN, a learned potential) used 93 vCPU-minutes and 3 s of an H100.", "A calculation may also rest on runs that weren't added for it.", "Its runs, timed or not, include those on its pure end members."]}}